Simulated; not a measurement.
{"formula": "ZnMnF5", "space_group": "C2/c", "property": "refractive index and optical absorption", "method": {"name": "r²SCAN+U by independent particles, moved to HSE06's gap, without excitons, local fields, phonons or spin–orbit coupling", "program": "dft", "known_error": "We have no test on magnets, and in our tests on 54 other crystals with direct gaps over 1.2 eV, it missed the refractive index measured below the gap by 3% on average."}, "notes": ["In a magnet one shift for all transitions is crude, and those within an ion's own shell, which colour many such crystals, are missing.", "The onsets share the error of HSE06's gap. In our tests on 44 magnetic insulators of 3d metals, HSE06 missed the measured gap, mostly an edge of absorption, by 0.7 eV on average, and was usually too wide.", "The remaining notes are on the crystal's structure and ground state.", "In our tests on five chlorides and bromides, the gap in r²SCAN with a U was up to 1.5 eV too narrow. We have tested no fluoride, whose gap may be several eV too narrow.", "r²SCAN+U can choose the wrong magnetic order, or give one to a crystal that really has none."], "values": {"refractive_index_at_long_wavelengths": 1.56, "electronic_permittivity": 2.42, "refractive_index_at_589_nm": 1.58, "refractive_index_at_589_nm_by_polarisation": {"along c": 1.48, "along b": 1.59, "perpendicular to the bc plane": 1.65}, "birefringence_at_long_wavelengths": 0.151, "birefringence_at_589_nm": 0.169, "abbe_number": 36, "onset_of_direct_absorption_at_1_per_μm_eV": 4.02, "onset_above_band_gap_eV": 0.16, "onset_of_direct_absorption_at_10_per_μm_eV": 5.36, "direct_absorption_at_589_nm_per_μm": 0, "efficiency_of_an_ideal_solar_cell_0.5_μm_thick_by_direct_absorption_percent": 0.0}, "structure": {"cell": {"a": 8.632, "b": 5.965, "c": 7.848, "beta": 118.87}, "sites": [["Zn", "4e", 0, 0.4747, 0.25], ["Mn", "4a", 0, 0, 0], ["F", "4e", 0, 0.1435, 0.25], ["F", "8f", 0.0309, 0.2984, 0.9492], ["F", "8f", 0.2409, 0.0387, 0.642]], "relaxed_in": "r²SCAN+U (U = 1.7 eV on Mn)", "starting_structure": "a calculated one from the Materials Project"}, "ground_state": {"method": "r²SCAN+U", "program": "dft", "energy_above_hull_meV_per_atom": 34, "magnetic_order": "antiferromagnetic"}, "notes_on_the_results": {"notes": ["Every transition is moved up by 1.82 eV, which makes the least direct gap 3.96 eV, as in HSE06. The band gap in HSE06 is 3.86 eV, and without phonons nothing is absorbed between the two.", "The transition across r²SCAN+U's least direct gap is forbidden or nearly so: its Kane energy 2|p|²/m is under 0.01 eV. No transition at that point up to 3.0 eV higher has a mean Kane energy of 1 eV.", "The polarisations' onsets lie close together: their spread, from where one reaches 1 per μm to where all do, is 0.04 eV.", "Up to 11 eV, the mean ε₂, smoothed by 0.1 eV, has peaks of 0.31 at 4.3 eV, 1.6 at 5.7 eV, 1.2 at 7.3 eV and 2.7 at 8.7 eV."]}, "run_times": {"this_property": ["HSE06 single point with band energies (28 atoms, 24 k-points, bands at 5 k-points, spin-polarised): 2.1 min on 16 vCPUs (Intel Xeon).", "r²SCAN+U single point with independent-particle optics (28 atoms, 120 k-points, 60-point k-mesh for the optics, 223 bands, k·p interpolation between the k-points, spin-polarised): 68 s on 16 vCPUs (AMD EPYC).", "r²SCAN+U single point with independent-particle optics (28 atoms, 120 k-points, 1 k-point for the optics, 59 empty bands, spin-polarised): 69 s on 16 vCPUs (AMD EPYC).", "Together these used 70 vCPU-minutes."]}}